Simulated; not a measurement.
{"material": "amorphous Lu₀.₆La₀.₄O₁.₅ on 4H-SiC", "family": "amorphous insulators on GaN and silicon carbide", "design": {"channel": "4H-SiC", "host": "Lu", "guest": "La", "share": 0.4, "nitrogen": 0}, "what": "one periodic stack of partly crystallised Lu₀.₆La₀.₄O₁.₅ and 4H-SiC(0001), with two interfaces", "formula": "La14Lu22C120H24O66Si120", "method": "Quenched from the melt with the learned potential PET-MAD, and partly relaxed in r²SCAN with the channel's inner planes held. The barriers use this stack's line-up, HSE06 edges for the channel, and dielectric-dependent PBE0 edges for the vibrating glass. The channel is two mirrored halves, whose backs are capped with hydrogen and face each other across a gap.", "check_against_measurements": {"summary": "Barriers for holes were compared with 18 photoemission values from three groups, mostly of simple oxides on GaN. A change of insulator within one group's values was 0.63 eV off, against 1.03 eV for predicting no change, but among the metal oxides alone it was hardly better than predicting no change. Barriers for electrons failed the same check (1.6 eV off, no better than no change), and oxynitrides, the interface's own dipole and the other properties are unchecked.", "properties": {"barrier for holes": {"bar": "missed, with an error in a change of 0.63 eV, where 0.5 was allowed and predicting no change gives 1.03", "least_change_taken_as_resolved": "0.65 eV"}}, "failed": {"barrier for electrons": "an error in a change of 1.63 eV, against a bar of 0.50 and 1.60 for predicting no change"}}, "known_limit": "Against 12 measured cases on GaN and SiC, ten of this method's conduction edges were within about 0.8 eV, as often high as low. MgO's was about 3 eV too low, and that of an oxide of Al and Ti 1.5 eV too high. So a change in the barrier for electrons between insulators was no better than predicting none.", "caveats": ["By our own rule, a cell is partly crystallised if its cations' strongest Bragg peak is over half a perfect crystal's. Glassy ones have 0.15 to 0.4 of it, and some lie between.", "The hybrid's gaps of these glasses can miss those of real films by about 2 eV either way. Silica's is 9.9 eV against a measured 8.9 (Afanas'ev and Stesmans, 2000), and MgO's barriers on GaN are 2.3 eV for holes and 0.1 for electrons, against a measured 1.2 and 2.8 (Supardan and colleagues, 2019)."], "caution": "Some of these results are doubtful; see the notes after them.", "quench_ps": 13.8, "partly_crystallised": true, "strongest_bragg_peak_of_the_cations": 0.602, "barriers_ev": {"electrons": 0.02, "holes": 2.152}, "r2scan_gap_at_one_k_point_ev": 1.537, "largest_force_left_ev_angstrom": 0.099, "structure_from_learned_potential": {"lattice_angstrom": [[9.228, 5.328, 0.0], [-9.228, 5.328, 0.0], [0.0, 0.0, 45.233]], "sites_fractional": [["Si", 0.0018, 0.5, 0.6066], ["Si", 0.1652, 0.8338, 0.6046], ["Si", 0.0023, 0.0009, 0.6082], ["Si", 0.1726, 0.338, 0.6066], ["Si", 0.337, 0.6694, 0.6059], ["Si", 0.3325, 0.1641, 0.6064], ["Si", 0.5024, 0.499, 0.6067], ["Si", 0.6657, 0.8359, 0.6057], ["Si", 0.4972, 0.0018, 0.6034], ["Si", 0.6685, 0.3338, 0.6064], ["Si", 0.8335, 0.6654, 0.606], ["Si", 0.83, 0.1661, 0.6064], ["C", 0.1677, 0.6664, 0.5924], ["C", 0.3299, 0.9999, 0.5907], ["C", 0.1672, 0.1674, 0.5933], ["C", 0.3376, 0.5028, 0.5922], ["C", 0.5002, 0.8347, 0.5913], ["C", 0.5002, 0.3317, 0.5927], ["C", 0.667, 0.6672, 0.5927], ["C", 0.8358, 0.0014, 0.593], ["C", 0.6671, 0.1685, 0.5914], ["C", 0.8353, 0.4998, 0.5923], ["C", 0.9983, 0.8342, 0.5923], ["C", 0.0013, 0.3332, 0.5931], ["Si", 0.1667, 0.6663, 0.5503], ["Si", 0.3324, 0.0002, 0.5496], ["Si", 0.1664, 0.1665, 0.5508], ["Si", 0.3342, 0.5005, 0.5504], ["Si", 0.4999, 0.8331, 0.5499], ["Si", 0.4999, 0.3329, 0.5506], ["Si", 0.6665, 0.6667, 0.5505], ["Si", 0.8343, 0.0004, 0.5507], ["Si", 0.6671, 0.1674, 0.55], ["Si", 0.8337, 0.4998, 0.5504], ["Si", 0.9993, 0.8338, 0.5504], ["Si", 0.0001, 0.3332, 0.5507], ["C", 0.1667, 0.5, 0.5364], ["C", 0.3333, 0.8333, 0.5364], ["C", 0.1667, 1.0, 0.5364], ["C", 0.3333, 0.3333, 0.5364], ["C", 0.5, 0.6667, 0.5364], ["C", 0.5, 0.1667, 0.5364], ["C", 0.6667, 0.5, 0.5364], ["C", 0.8333, 0.8333, 0.5364], ["C", 0.6667, 1.0, 0.5364], ["C", 0.8333, 0.3333, 0.5364], ["C", 0.0, 0.6667, 0.5364], ["C", 0.0, 0.1667, 0.5364], ["Si", 0.1667, 0.5, 0.4945], ["Si", 0.3333, 0.8333, 0.4945], ["Si", 0.1667, 1.0, 0.4945], ["Si", 0.3333, 0.3333, 0.4945], ["Si", 0.5, 0.6667, 0.4945], ["Si", 0.5, 0.1667, 0.4945], ["Si", 0.6667, 0.5, 0.4945], ["Si", 0.8333, 0.8333, 0.4945], ["Si", 0.6667, 1.0, 0.4945], ["Si", 0.8333, 0.3333, 0.4945], ["Si", 0.0, 0.6667, 0.4945], ["Si", 0.0, 0.1667, 0.4945], ["C", 0.1667, 0.6667, 0.4806], ["C", 0.3333, 0.0, 0.4806], ["C", 0.1667, 0.1667, 0.4806], ["C", 0.3333, 0.5, 0.4806], ["C", 0.5, 0.8333, 0.4806], ["C", 0.5, 0.3333, 0.4806], ["C", 0.6667, 0.6667, 0.4806], ["C", 0.8333, 0.0, 0.4806], ["C", 0.6667, 0.1667, 0.4806], ["C", 0.8333, 0.5, 0.4806], ["C", 0.0, 0.8333, 0.4806], ["C", 0.0, 0.3333, 0.4806], ["Si", 0.1667, 0.6667, 0.4388], ["Si", 0.3333, 0.0, 0.4388], ["Si", 0.1667, 0.1667, 0.4388], ["Si", 0.3333, 0.5, 0.4388], ["Si", 0.5, 0.8333, 0.4388], ["Si", 0.5, 0.3333, 0.4388], ["Si", 0.6667, 0.6667, 0.4388], ["Si", 0.8333, 0.0, 0.4388], ["Si", 0.6667, 0.1667, 0.4388], ["Si", 0.8333, 0.5, 0.4388], ["Si", 0.0, 0.8333, 0.4388], ["Si", 0.0, 0.3333, 0.4388], ["C", 1.0, 0.5, 0.4251], ["C", 0.1667, 0.8333, 0.4251], ["C", 0.0, 0.0, 0.4251], ["C", 0.1667, 0.3333, 0.4251], ["C", 0.3333, 0.6667, 0.4251], ["C", 0.3333, 0.1667, 0.4251], ["C", 0.5, 0.5, 0.4251], ["C", 0.6667, 0.8333, 0.4251], ["C", 0.5, 1.0, 0.4251], ["C", 0.6667, 0.3333, 0.4251], ["C", 0.8333, 0.6667, 0.4251], ["C", 0.8333, 0.1667, 0.4251], ["Si", 1.0, 0.5, 0.3832], ["Si", 0.1667, 0.8333, 0.3832], ["Si", 0.0, 0.0, 0.3832], ["Si", 0.1667, 0.3333, 0.3832], ["Si", 0.3333, 0.6667, 0.3832], ["Si", 0.3333, 0.1667, 0.3832], ["Si", 0.5, 0.5, 0.3832], ["Si", 0.6667, 0.8333, 0.3832], ["Si", 0.5, 1.0, 0.3832], ["Si", 0.6667, 0.3333, 0.3832], ["Si", 0.8333, 0.6667, 0.3832], ["Si", 0.8333, 0.1667, 0.3832], ["C", 0.1667, 0.6667, 0.3692], ["C", 0.3333, 0.0, 0.3692], ["C", 0.1667, 0.1667, 0.3692], ["C", 0.3333, 0.5, 0.3692], ["C", 0.5, 0.8333, 0.3692], ["C", 0.5, 0.3333, 0.3692], ["C", 0.6667, 0.6667, 0.3692], ["C", 0.8333, 0.0, 0.3692], ["C", 0.6667, 0.1667, 0.3692], ["C", 0.8333, 0.5, 0.3692], ["C", 0.0, 0.8333, 0.3692], ["C", 0.0, 0.3333, 0.3692], ["H", 0.1667, 0.6667, 0.3456], ["H", 0.3333, 0.0, 0.3456], ["H", 0.1667, 0.1667, 0.3456], ["H", 0.3333, 0.5, 0.3456], ["H", 0.5, 0.8333, 0.3456], ["H", 0.5, 0.3333, 0.3456], ["H", 0.6667, 0.6667, 0.3456], ["H", 0.8333, 0.0, 0.3456], ["H", 0.6667, 0.1667, 0.3456], ["H", 0.8333, 0.5, 0.3456], ["H", 0.0, 0.8333, 0.3456], ["H", 0.0, 0.3333, 0.3456], ["Si", 0.9974, 0.4988, 0.9992], ["Si", 0.1673, 0.836, 0.999], ["Si", 0.0059, 0.0079, 0.9996], ["Si", 0.173, 0.3421, 0.0004], ["Si", 0.3358, 0.6683, 0.9993], ["Si", 0.334, 0.1701, 0.0035], ["Si", 0.5032, 0.5029, 0.9987], ["Si", 0.6723, 0.835, 0.9994], ["Si", 0.4971, 0.0047, 0.0002], ["Si", 0.6648, 0.3318, 0.9989], ["Si", 0.8357, 0.669, 0.9993], ["Si", 0.8315, 0.1664, 0.9993], ["C", 0.1669, 0.6678, 0.0129], ["C", 0.3307, 0.0004, 0.0149], ["C", 0.1684, 0.1728, 0.0147], ["C", 0.3386, 0.5054, 0.0144], ["C", 0.5027, 0.8369, 0.0128], ["C", 0.5019, 0.3364, 0.0141], ["C", 0.669, 0.668, 0.0137], ["C", 0.8364, 0.0025, 0.0138], ["C", 0.6663, 0.1676, 0.0141], ["C", 0.8326, 0.5003, 0.0134], ["C", 0.0021, 0.8373, 0.0133], ["C", 0.0003, 0.3341, 0.0134], ["Si", 0.1665, 0.6667, 0.055], ["Si", 0.3327, 1.0, 0.0562], ["Si", 0.167, 0.1676, 0.0561], ["Si", 0.3345, 0.5012, 0.0556], ["Si", 0.5007, 0.8339, 0.055], ["Si", 0.5003, 0.3339, 0.0557], ["Si", 0.667, 0.6668, 0.0553], ["Si", 0.8338, 0.0003, 0.0554], ["Si", 0.6668, 0.1669, 0.0555], ["Si", 0.8331, 0.4999, 0.0552], ["Si", 0.0002, 0.8339, 0.0552], ["Si", 0.9998, 0.3335, 0.0553], ["C", 0.1667, 0.5, 0.0695], ["C", 0.3333, 0.8333, 0.0695], ["C", 0.1667, 1.0, 0.0695], ["C", 0.3333, 0.3333, 0.0695], ["C", 0.5, 0.6667, 0.0695], ["C", 0.5, 0.1667, 0.0695], ["C", 0.6667, 0.5, 0.0695], ["C", 0.8333, 0.8333, 0.0695], ["C", 0.6667, 1.0, 0.0695], ["C", 0.8333, 0.3333, 0.0695], ["C", 0.0, 0.6667, 0.0695], ["C", 0.0, 0.1667, 0.0695], ["Si", 0.1667, 0.5, 0.1113], ["Si", 0.3333, 0.8333, 0.1113], ["Si", 0.1667, 1.0, 0.1113], ["Si", 0.3333, 0.3333, 0.1113], ["Si", 0.5, 0.6667, 0.1113], ["Si", 0.5, 0.1667, 0.1113], ["Si", 0.6667, 0.5, 0.1113], ["Si", 0.8333, 0.8333, 0.1113], ["Si", 0.6667, 1.0, 0.1113], ["Si", 0.8333, 0.3333, 0.1113], ["Si", 0.0, 0.6667, 0.1113], ["Si", 0.0, 0.1667, 0.1113], ["C", 0.1667, 0.6667, 0.1253], ["C", 0.3333, 0.0, 0.1253], ["C", 0.1667, 0.1667, 0.1253], ["C", 0.3333, 0.5, 0.1253], ["C", 0.5, 0.8333, 0.1253], ["C", 0.5, 0.3333, 0.1253], ["C", 0.6667, 0.6667, 0.1253], ["C", 0.8333, 0.0, 0.1253], ["C", 0.6667, 0.1667, 0.1253], ["C", 0.8333, 0.5, 0.1253], ["C", 0.0, 0.8333, 0.1253], ["C", 0.0, 0.3333, 0.1253], ["Si", 0.1667, 0.6667, 0.167], ["Si", 0.3333, 0.0, 0.167], ["Si", 0.1667, 0.1667, 0.167], ["Si", 0.3333, 0.5, 0.167], ["Si", 0.5, 0.8333, 0.167], ["Si", 0.5, 0.3333, 0.167], ["Si", 0.6667, 0.6667, 0.167], ["Si", 0.8333, 0.0, 0.167], ["Si", 0.6667, 0.1667, 0.167], ["Si", 0.8333, 0.5, 0.167], ["Si", 0.0, 0.8333, 0.167], ["Si", 0.0, 0.3333, 0.167], ["C", 1.0, 0.5, 0.1808], ["C", 0.1667, 0.8333, 0.1808], ["C", 0.0, 0.0, 0.1808], ["C", 0.1667, 0.3333, 0.1808], ["C", 0.3333, 0.6667, 0.1808], ["C", 0.3333, 0.1667, 0.1808], ["C", 0.5, 0.5, 0.1808], ["C", 0.6667, 0.8333, 0.1808], ["C", 0.5, 1.0, 0.1808], ["C", 0.6667, 0.3333, 0.1808], ["C", 0.8333, 0.6667, 0.1808], ["C", 0.8333, 0.1667, 0.1808], ["Si", 1.0, 0.5, 0.2227], ["Si", 0.1667, 0.8333, 0.2227], ["Si", 0.0, 0.0, 0.2227], ["Si", 0.1667, 0.3333, 0.2227], ["Si", 0.3333, 0.6667, 0.2227], ["Si", 0.3333, 0.1667, 0.2227], ["Si", 0.5, 0.5, 0.2227], ["Si", 0.6667, 0.8333, 0.2227], ["Si", 0.5, 1.0, 0.2227], ["Si", 0.6667, 0.3333, 0.2227], ["Si", 0.8333, 0.6667, 0.2227], ["Si", 0.8333, 0.1667, 0.2227], ["C", 0.1667, 0.6667, 0.2366], ["C", 0.3333, 0.0, 0.2366], ["C", 0.1667, 0.1667, 0.2366], ["C", 0.3333, 0.5, 0.2366], ["C", 0.5, 0.8333, 0.2366], ["C", 0.5, 0.3333, 0.2366], ["C", 0.6667, 0.6667, 0.2366], ["C", 0.8333, 0.0, 0.2366], ["C", 0.6667, 0.1667, 0.2366], ["C", 0.8333, 0.5, 0.2366], ["C", 0.0, 0.8333, 0.2366], ["C", 0.0, 0.3333, 0.2366], ["H", 0.1667, 0.6667, 0.2603], ["H", 0.3333, 0.0, 0.2603], ["H", 0.1667, 0.1667, 0.2603], ["H", 0.3333, 0.5, 0.2603], ["H", 0.5, 0.8333, 0.2603], ["H", 0.5, 0.3333, 0.2603], ["H", 0.6667, 0.6667, 0.2603], ["H", 0.8333, 0.0, 0.2603], ["H", 0.6667, 0.1667, 0.2603], ["H", 0.8333, 0.5, 0.2603], ["H", 0.0, 0.8333, 0.2603], ["H", 0.0, 0.3333, 0.2603], ["Lu", 0.2796, 0.2775, 0.7442], ["O", 0.4233, 0.9906, 0.8988], ["O", 0.6735, 0.3426, 0.6429], ["O", 0.1596, 0.8338, 0.6407], ["Lu", 0.1524, 0.6531, 0.9367], ["O", 0.6682, 0.4767, 0.7043], ["O", 0.5037, 0.4896, 0.6432], ["Lu", 0.1876, 0.7428, 0.8016], ["O", 0.8312, 0.274, 0.8883], ["O", 0.8173, 0.1632, 0.6426], ["O", 0.1877, 0.5204, 0.6964], ["O", 0.4665, 0.7346, 0.9071], ["Lu", 0.6121, 0.022, 0.801], ["O", 0.834, 0.0314, 0.6976], ["La", 0.8497, 0.061, 0.86], ["O", 0.2735, 0.2908, 0.7974], ["La", 0.3764, 0.986, 0.7386], ["O", 0.6066, 0.8216, 0.7898], ["O", 0.0808, 0.9417, 0.9085], ["O", 0.3786, 0.9608, 0.7961], ["La", 0.7646, 0.4866, 0.9265], ["O", 0.4365, 0.5379, 0.8528], ["O", 0.3214, 0.8898, 0.6915], ["Lu", 0.6616, 0.5954, 0.8619], ["O", 0.8683, 0.0759, 0.8029], ["O", 0.6201, 0.2497, 0.8139], ["Lu", 0.3678, 0.5189, 0.9314], ["O", 0.5964, 0.9824, 0.8489], ["O", 0.6626, 0.8443, 0.6418], ["Lu", 0.0667, 0.2981, 0.8053], ["O", 0.6875, 0.8389, 0.9635], ["Lu", 0.8064, 0.8054, 0.8006], ["O", 0.0624, 0.2638, 0.7525], ["Lu", 0.0092, 0.4653, 0.8683], ["O", 0.9456, 0.3956, 0.8215], ["O", 0.3542, 0.1637, 0.85], ["Lu", 0.6136, 0.607, 0.7318], ["O", 0.8114, 0.7948, 0.7484], ["La", 0.6089, 0.9628, 0.9324], ["O", 0.1836, 0.7499, 0.7529], ["Lu", 0.3971, 0.1781, 0.804], ["O", 0.5632, 0.3949, 0.8881], ["Lu", 0.4953, 0.3071, 0.6726], ["O", 0.6586, 0.1044, 0.7545], ["La", 0.4282, 0.5717, 0.8011], ["O", 0.8576, 0.5003, 0.7587], ["O", 0.198, 0.5451, 0.7909], ["Lu", 0.1899, 0.9856, 0.6742], ["O", 0.3328, 0.6624, 0.9631], ["O", 0.9905, 0.4953, 0.9629], ["La", 0.8034, 0.8148, 0.6746], ["O", 0.7835, 0.6916, 0.9012], ["O", 0.5389, 0.1679, 0.7002], ["Lu", 0.0002, 0.7683, 0.7418], ["O", 0.8233, 0.1596, 0.9635], ["O", 0.174, 0.8412, 0.9627], ["O", 0.1628, 0.4878, 0.9087], ["O", 0.6533, 0.3258, 0.9636], ["Lu", 0.6859, 0.3097, 0.7344], ["La", 0.5964, 0.996, 0.6763], ["La", 0.0152, 0.2472, 0.9286], ["O", 0.665, 0.5816, 0.8088], ["O", 0.0057, 0.6197, 0.9024], ["O", 0.0878, 0.2736, 0.8534], ["O", 0.4487, 0.2262, 0.7562], ["O", 0.3319, 0.3276, 0.6977], ["O", 0.4875, 0.0073, 0.6386], ["La", 0.8404, 0.0436, 0.7477], ["O", 0.5054, 0.5027, 0.9631], ["La", 0.0011, 0.2649, 0.6761], ["La", 0.5874, 0.2106, 0.8677], ["O", 0.8353, 0.5395, 0.8531], ["O", 0.3283, 0.1533, 0.6433], ["Lu", 0.1855, 0.6902, 0.6706], ["O", 0.2666, 0.2829, 0.913], ["Lu", 0.3041, 0.318, 0.8673], ["O", 0.8317, 0.6592, 0.6423], ["O", 0.1988, 0.7154, 0.8496], ["La", 0.0157, 0.7908, 0.8692], ["La", 0.2861, 0.0756, 0.9332], ["O", 0.0263, 0.0277, 0.9638], ["O", 0.0102, 0.9968, 0.6455], ["Lu", 0.3722, 0.5281, 0.6738], ["Lu", 0.8746, 0.8567, 0.934], ["O", 0.9983, 0.7032, 0.6958], ["O", 0.0054, 0.5029, 0.6436], ["O", 0.1876, 0.3531, 0.6426], ["O", 0.869, 0.3549, 0.7052], ["O", 0.835, 0.0093, 0.9094], ["O", 0.1529, 0.9949, 0.7249], ["O", 0.5636, 0.701, 0.6977], ["Lu", 0.8054, 0.4741, 0.8071], ["Lu", 0.4068, 0.8172, 0.8718], ["O", 0.4158, 0.5011, 0.7517], ["O", 0.4783, 0.0121, 0.9649], ["O", 0.8282, 0.8334, 0.8469], ["O", 0.8417, 0.675, 0.9633], ["Lu", 0.8409, 0.4997, 0.6731], ["La", 0.0813, 0.4964, 0.7424], ["O", 0.993, 0.7591, 0.7972], ["O", 0.3401, 0.6717, 0.6426], ["O", 0.1875, 0.3567, 0.9649]]}, "structure_after_r2scan": {"lattice_angstrom": [[9.228, 5.328, 0.0], [-9.228, 5.328, 0.0], [0.0, 0.0, 45.233]], "sites_fractional": [["Si", 0.0002, 0.4982, 0.6063], ["Si", 0.1647, 0.8322, 0.6044], ["Si", 0.0012, 0.9985, 0.608], ["Si", 0.1704, 0.3355, 0.6063], ["Si", 0.336, 0.6674, 0.6059], ["Si", 0.3316, 0.1623, 0.6058], ["Si", 0.501, 0.497, 0.6065], ["Si", 0.6652, 0.8342, 0.6054], ["Si", 0.4965, 0.9999, 0.6033], ["Si", 0.6671, 0.332, 0.606], ["Si", 0.8323, 0.663, 0.6056], ["Si", 0.8292, 0.164, 0.6062], ["C", 0.167, 0.665, 0.5924], ["C", 0.3295, 0.9983, 0.5905], ["C", 0.1661, 0.1657, 0.5931], ["C", 0.3361, 0.5009, 0.5922], ["C", 0.4994, 0.833, 0.5913], ["C", 0.4993, 0.3304, 0.5925], ["C", 0.666, 0.6656, 0.5926], ["C", 0.8351, 0.9998, 0.5929], ["C", 0.6663, 0.1668, 0.5914], ["C", 0.8339, 0.498, 0.592], ["C", 0.9977, 0.8322, 0.5921], ["C", 0.9999, 0.3316, 0.5929], ["Si", 0.1667, 0.6661, 0.5503], ["Si", 0.3323, 0.9999, 0.5496], ["Si", 0.1661, 0.1661, 0.5507], ["Si", 0.3341, 0.5003, 0.5504], ["Si", 0.4997, 0.8328, 0.5499], ["Si", 0.4997, 0.3326, 0.5505], ["Si", 0.6663, 0.6663, 0.5505], ["Si", 0.8342, 0.0001, 0.5507], ["Si", 0.667, 0.1672, 0.55], ["Si", 0.8335, 0.4994, 0.5503], ["Si", 0.9992, 0.8335, 0.5504], ["Si", 0.9998, 0.3329, 0.5507], ["C", 0.1667, 0.5, 0.5364], ["C", 0.3333, 0.8333, 0.5364], ["C", 0.1667, 1.0, 0.5364], ["C", 0.3333, 0.3333, 0.5364], ["C", 0.5, 0.6667, 0.5364], ["C", 0.5, 0.1667, 0.5364], ["C", 0.6667, 0.5, 0.5364], ["C", 0.8333, 0.8333, 0.5364], ["C", 0.6667, 1.0, 0.5364], ["C", 0.8333, 0.3333, 0.5364], ["C", 0.0, 0.6667, 0.5364], ["C", 0.0, 0.1667, 0.5364], ["Si", 0.1667, 0.5, 0.4945], ["Si", 0.3333, 0.8333, 0.4945], ["Si", 0.1667, 1.0, 0.4945], ["Si", 0.3333, 0.3333, 0.4945], ["Si", 0.5, 0.6667, 0.4945], ["Si", 0.5, 0.1667, 0.4945], ["Si", 0.6667, 0.5, 0.4945], ["Si", 0.8333, 0.8333, 0.4945], ["Si", 0.6667, 1.0, 0.4945], ["Si", 0.8333, 0.3333, 0.4945], ["Si", 0.0, 0.6667, 0.4945], ["Si", 0.0, 0.1667, 0.4945], ["C", 0.1667, 0.6667, 0.4806], ["C", 0.3333, 0.0, 0.4806], ["C", 0.1667, 0.1667, 0.4806], ["C", 0.3333, 0.5, 0.4806], ["C", 0.5, 0.8333, 0.4806], ["C", 0.5, 0.3333, 0.4806], ["C", 0.6667, 0.6667, 0.4806], ["C", 0.8333, 0.0, 0.4806], ["C", 0.6667, 0.1667, 0.4806], ["C", 0.8333, 0.5, 0.4806], ["C", 0.0, 0.8333, 0.4806], ["C", 0.0, 0.3333, 0.4806], ["Si", 0.1667, 0.6667, 0.4388], ["Si", 0.3333, 0.0, 0.4388], ["Si", 0.1667, 0.1667, 0.4388], ["Si", 0.3333, 0.5, 0.4388], ["Si", 0.5, 0.8333, 0.4388], ["Si", 0.5, 0.3333, 0.4388], ["Si", 0.6667, 0.6667, 0.4388], ["Si", 0.8333, 0.0, 0.4388], ["Si", 0.6667, 0.1667, 0.4388], ["Si", 0.8333, 0.5, 0.4388], ["Si", 0.0, 0.8333, 0.4388], ["Si", 0.0, 0.3333, 0.4388], ["C", 1.0, 0.5, 0.4251], ["C", 0.1667, 0.8333, 0.4251], ["C", 0.0, 0.0, 0.4251], ["C", 0.1667, 0.3333, 0.4251], ["C", 0.3333, 0.6667, 0.4251], ["C", 0.3333, 0.1667, 0.4251], ["C", 0.5, 0.5, 0.4251], ["C", 0.6667, 0.8333, 0.4251], ["C", 0.5, 1.0, 0.4251], ["C", 0.6667, 0.3333, 0.4251], ["C", 0.8333, 0.6667, 0.4251], ["C", 0.8333, 0.1667, 0.4251], ["Si", 1.0, 0.5, 0.3832], ["Si", 0.1667, 0.8333, 0.3832], ["Si", 0.0, 0.0, 0.3832], ["Si", 0.1667, 0.3333, 0.3832], ["Si", 0.3333, 0.6667, 0.3832], ["Si", 0.3333, 0.1667, 0.3832], ["Si", 0.5, 0.5, 0.3832], ["Si", 0.6667, 0.8333, 0.3832], ["Si", 0.5, 1.0, 0.3832], ["Si", 0.6667, 0.3333, 0.3832], ["Si", 0.8333, 0.6667, 0.3832], ["Si", 0.8333, 0.1667, 0.3832], ["C", 0.1667, 0.6667, 0.3692], ["C", 0.3333, 0.0, 0.3692], ["C", 0.1667, 0.1667, 0.3692], ["C", 0.3333, 0.5, 0.3692], ["C", 0.5, 0.8333, 0.3692], ["C", 0.5, 0.3333, 0.3692], ["C", 0.6667, 0.6667, 0.3692], ["C", 0.8333, 0.0, 0.3692], ["C", 0.6667, 0.1667, 0.3692], ["C", 0.8333, 0.5, 0.3692], ["C", 0.0, 0.8333, 0.3692], ["C", 0.0, 0.3333, 0.3692], ["H", 0.1667, 0.6667, 0.3456], ["H", 0.3333, 0.0, 0.3456], ["H", 0.1667, 0.1667, 0.3456], ["H", 0.3333, 0.5, 0.3456], ["H", 0.5, 0.8333, 0.3456], ["H", 0.5, 0.3333, 0.3456], ["H", 0.6667, 0.6667, 0.3456], ["H", 0.8333, 0.0, 0.3456], ["H", 0.6667, 0.1667, 0.3456], ["H", 0.8333, 0.5, 0.3456], ["H", 0.0, 0.8333, 0.3456], ["H", 0.0, 0.3333, 0.3456], ["Si", 0.995, 0.4955, 0.9991], ["Si", 0.1632, 0.8314, 0.9988], ["Si", 0.0033, 0.0031, 0.9993], ["Si", 0.1702, 0.3406, 0.9999], ["Si", 0.3353, 0.6671, 0.999], ["Si", 0.334, 0.1693, 0.0093], ["Si", 0.5008, 0.5014, 0.9986], ["Si", 0.6717, 0.8323, 0.9997], ["Si", 0.4975, 0.0047, 0.9998], ["Si", 0.6648, 0.33, 0.9993], ["Si", 0.8333, 0.6657, 0.9992], ["Si", 0.8287, 0.1629, 0.9994], ["C", 0.1658, 0.6656, 0.0126], ["C", 0.3289, 0.9986, 0.0144], ["C", 0.1671, 0.1706, 0.0141], ["C", 0.3362, 0.5031, 0.014], ["C", 0.5019, 0.836, 0.0123], ["C", 0.5013, 0.3355, 0.0143], ["C", 0.667, 0.6649, 0.0138], ["C", 0.8358, 0.0004, 0.0138], ["C", 0.6651, 0.1661, 0.0142], ["C", 0.8316, 0.4986, 0.0134], ["C", 0.0002, 0.8344, 0.0132], ["C", 0.9983, 0.3314, 0.0132], ["Si", 0.1658, 0.6659, 0.0549], ["Si", 0.3323, 0.9988, 0.0567], ["Si", 0.1658, 0.1672, 0.0566], ["Si", 0.3341, 0.5013, 0.0554], ["Si", 0.501, 0.8338, 0.0548], ["Si", 0.5011, 0.3347, 0.0565], ["Si", 0.6666, 0.6664, 0.0552], ["Si", 0.8335, 0.9995, 0.0553], ["Si", 0.667, 0.1665, 0.0555], ["Si", 0.8332, 0.4995, 0.0551], ["Si", 0.9993, 0.8328, 0.0551], ["Si", 0.9994, 0.3332, 0.0551], ["C", 0.1667, 0.5, 0.0695], ["C", 0.3333, 0.8333, 0.0695], ["C", 0.1667, 1.0, 0.0695], ["C", 0.3333, 0.3333, 0.0695], ["C", 0.5, 0.6667, 0.0695], ["C", 0.5, 0.1667, 0.0695], ["C", 0.6667, 0.5, 0.0695], ["C", 0.8333, 0.8333, 0.0695], ["C", 0.6667, 1.0, 0.0695], ["C", 0.8333, 0.3333, 0.0695], ["C", 0.0, 0.6667, 0.0695], ["C", 0.0, 0.1667, 0.0695], ["Si", 0.1667, 0.5, 0.1113], ["Si", 0.3333, 0.8333, 0.1113], ["Si", 0.1667, 1.0, 0.1113], ["Si", 0.3333, 0.3333, 0.1113], ["Si", 0.5, 0.6667, 0.1113], ["Si", 0.5, 0.1667, 0.1113], ["Si", 0.6667, 0.5, 0.1113], ["Si", 0.8333, 0.8333, 0.1113], ["Si", 0.6667, 1.0, 0.1113], ["Si", 0.8333, 0.3333, 0.1113], ["Si", 0.0, 0.6667, 0.1113], ["Si", 0.0, 0.1667, 0.1113], ["C", 0.1667, 0.6667, 0.1253], ["C", 0.3333, 0.0, 0.1253], ["C", 0.1667, 0.1667, 0.1253], ["C", 0.3333, 0.5, 0.1253], ["C", 0.5, 0.8333, 0.1253], ["C", 0.5, 0.3333, 0.1253], ["C", 0.6667, 0.6667, 0.1253], ["C", 0.8333, 0.0, 0.1253], ["C", 0.6667, 0.1667, 0.1253], ["C", 0.8333, 0.5, 0.1253], ["C", 0.0, 0.8333, 0.1253], ["C", 0.0, 0.3333, 0.1253], ["Si", 0.1667, 0.6667, 0.167], ["Si", 0.3333, 0.0, 0.167], ["Si", 0.1667, 0.1667, 0.167], ["Si", 0.3333, 0.5, 0.167], ["Si", 0.5, 0.8333, 0.167], ["Si", 0.5, 0.3333, 0.167], ["Si", 0.6667, 0.6667, 0.167], ["Si", 0.8333, 0.0, 0.167], ["Si", 0.6667, 0.1667, 0.167], ["Si", 0.8333, 0.5, 0.167], ["Si", 0.0, 0.8333, 0.167], ["Si", 0.0, 0.3333, 0.167], ["C", 1.0, 0.5, 0.1808], ["C", 0.1667, 0.8333, 0.1808], ["C", 0.0, 0.0, 0.1808], ["C", 0.1667, 0.3333, 0.1808], ["C", 0.3333, 0.6667, 0.1808], ["C", 0.3333, 0.1667, 0.1808], ["C", 0.5, 0.5, 0.1808], ["C", 0.6667, 0.8333, 0.1808], ["C", 0.5, 1.0, 0.1808], ["C", 0.6667, 0.3333, 0.1808], ["C", 0.8333, 0.6667, 0.1808], ["C", 0.8333, 0.1667, 0.1808], ["Si", 1.0, 0.5, 0.2227], ["Si", 0.1667, 0.8333, 0.2227], ["Si", 0.0, 0.0, 0.2227], ["Si", 0.1667, 0.3333, 0.2227], ["Si", 0.3333, 0.6667, 0.2227], ["Si", 0.3333, 0.1667, 0.2227], ["Si", 0.5, 0.5, 0.2227], ["Si", 0.6667, 0.8333, 0.2227], ["Si", 0.5, 1.0, 0.2227], ["Si", 0.6667, 0.3333, 0.2227], ["Si", 0.8333, 0.6667, 0.2227], ["Si", 0.8333, 0.1667, 0.2227], ["C", 0.1667, 0.6667, 0.2366], ["C", 0.3333, 0.0, 0.2366], ["C", 0.1667, 0.1667, 0.2366], ["C", 0.3333, 0.5, 0.2366], ["C", 0.5, 0.8333, 0.2366], ["C", 0.5, 0.3333, 0.2366], ["C", 0.6667, 0.6667, 0.2366], ["C", 0.8333, 0.0, 0.2366], ["C", 0.6667, 0.1667, 0.2366], ["C", 0.8333, 0.5, 0.2366], ["C", 0.0, 0.8333, 0.2366], ["C", 0.0, 0.3333, 0.2366], ["H", 0.1667, 0.6667, 0.2603], ["H", 0.3333, 0.0, 0.2603], ["H", 0.1667, 0.1667, 0.2603], ["H", 0.3333, 0.5, 0.2603], ["H", 0.5, 0.8333, 0.2603], ["H", 0.5, 0.3333, 0.2603], ["H", 0.6667, 0.6667, 0.2603], ["H", 0.8333, 0.0, 0.2603], ["H", 0.6667, 0.1667, 0.2603], ["H", 0.8333, 0.5, 0.2603], ["H", 0.0, 0.8333, 0.2603], ["H", 0.0, 0.3333, 0.2603], ["Lu", 0.2704, 0.2543, 0.7432], ["O", 0.4044, 0.9626, 0.8988], ["O", 0.6707, 0.3396, 0.6426], ["O", 0.1598, 0.8319, 0.6405], ["Lu", 0.1502, 0.6468, 0.9368], ["O", 0.662, 0.4666, 0.7044], ["O", 0.5003, 0.4859, 0.643], ["Lu", 0.176, 0.7265, 0.8002], ["O", 0.8225, 0.2721, 0.8906], ["O", 0.8174, 0.1605, 0.6424], ["O", 0.1798, 0.5113, 0.6959], ["O", 0.4557, 0.714, 0.9062], ["Lu", 0.6035, 0.9982, 0.8008], ["O", 0.8296, 0.0199, 0.6972], ["La", 0.8384, 0.0376, 0.8599], ["O", 0.2627, 0.2681, 0.7966], ["La", 0.3771, 0.9714, 0.7382], ["O", 0.5953, 0.7964, 0.7887], ["O", 0.0731, 0.9371, 0.9071], ["O", 0.3689, 0.9392, 0.7955], ["La", 0.763, 0.4766, 0.9265], ["O", 0.4278, 0.5132, 0.8521], ["O", 0.3166, 0.8814, 0.6913], ["Lu", 0.6548, 0.5766, 0.8619], ["O", 0.8508, 0.0591, 0.8019], ["O", 0.6074, 0.2214, 0.815], ["Lu", 0.3572, 0.502, 0.9313], ["O", 0.5841, 0.9595, 0.8488], ["O", 0.6621, 0.8408, 0.6416], ["Lu", 0.0548, 0.2758, 0.8053], ["O", 0.6871, 0.8309, 0.9638], ["Lu", 0.7971, 0.781, 0.7995], ["O", 0.0544, 0.2449, 0.7516], ["Lu", 0.9986, 0.4585, 0.8686], ["O", 0.9313, 0.3662, 0.8239], ["O", 0.3445, 0.1415, 0.8502], ["Lu", 0.6048, 0.5957, 0.7316], ["O", 0.8065, 0.7831, 0.747], ["La", 0.5894, 0.9346, 0.9335], ["O", 0.176, 0.7332, 0.7515], ["Lu", 0.3861, 0.1537, 0.804], ["O", 0.5672, 0.3783, 0.8878], ["Lu", 0.4928, 0.303, 0.672], ["O", 0.6437, 0.0804, 0.7531], ["La", 0.4164, 0.5461, 0.8004], ["O", 0.8474, 0.4629, 0.7615], ["O", 0.1849, 0.5246, 0.7913], ["Lu", 0.1921, 0.9858, 0.6734], ["O", 0.3355, 0.6632, 0.9625], ["O", 0.9873, 0.4893, 0.9627], ["La", 0.7983, 0.8028, 0.6741], ["O", 0.7766, 0.6813, 0.9007], ["O", 0.5286, 0.1577, 0.6993], ["Lu", 0.007, 0.7773, 0.7407], ["O", 0.8151, 0.1507, 0.9636], ["O", 0.1702, 0.8357, 0.9625], ["O", 0.1532, 0.4765, 0.9081], ["O", 0.6491, 0.3234, 0.9641], ["Lu", 0.6773, 0.2943, 0.734], ["La", 0.5949, 0.9896, 0.6754], ["La", 0.9976, 0.2377, 0.9287], ["O", 0.6587, 0.5588, 0.8083], ["O", 0.0057, 0.6186, 0.9024], ["O", 0.0765, 0.2368, 0.8524], ["O", 0.4449, 0.2104, 0.7565], ["O", 0.3182, 0.3105, 0.6962], ["O", 0.4855, 0.0036, 0.6385], ["La", 0.832, 0.0274, 0.7473], ["O", 0.499, 0.4946, 0.9631], ["La", 0.9991, 0.2534, 0.6762], ["La", 0.5758, 0.1845, 0.8689], ["O", 0.8388, 0.534, 0.8519], ["O", 0.3275, 0.1506, 0.6425], ["Lu", 0.1802, 0.6838, 0.6702], ["O", 0.2654, 0.2726, 0.9129], ["Lu", 0.2923, 0.2952, 0.8668], ["O", 0.8287, 0.6529, 0.6418], ["O", 0.1845, 0.6976, 0.8485], ["La", 0.0132, 0.7826, 0.8681], ["La", 0.2742, 0.0616, 0.9321], ["O", 0.0259, 0.0211, 0.9633], ["O", 0.0081, 0.9931, 0.6454], ["Lu", 0.3644, 0.5186, 0.6735], ["Lu", 0.8679, 0.8468, 0.9338], ["O", 0.991, 0.6999, 0.6953], ["O", 0.0021, 0.5006, 0.6433], ["O", 0.183, 0.3488, 0.6423], ["O", 0.8604, 0.342, 0.7043], ["O", 0.8191, 0.9961, 0.9097], ["O", 0.1544, 0.9966, 0.7255], ["O", 0.5559, 0.6904, 0.6975], ["Lu", 0.7883, 0.4378, 0.808], ["Lu", 0.3918, 0.7939, 0.8712], ["O", 0.4063, 0.481, 0.7509], ["O", 0.4747, 0.0123, 0.9646], ["O", 0.8214, 0.817, 0.8457], ["O", 0.8392, 0.6692, 0.9631], ["Lu", 0.8376, 0.4919, 0.6729], ["La", 0.0721, 0.4797, 0.7422], ["O", 0.9978, 0.7676, 0.7936], ["O", 0.3376, 0.6673, 0.6427], ["O", 0.1809, 0.3509, 0.9643]]}, "definitions": "The barrier for holes is the channel's valence edge less the insulator's, and that for electrons is the insulator's conduction edge less the channel's. By our own rule, the glass's valence edge passes over one filled level for every 20 anions, which in oxides usually puts it 0.2 to 0.7 eV under the highest, and with nitrogen can put it further. Its conduction edge passes over up to as many empty levels that are spread over fewer than ten atoms.", "notes_on_the_results": {"caveats": ["Half or more of this design's stacks partly crystallised, so its mean barriers aren't those of a wholly amorphous insulator."]}, "run_times": ["r²SCAN and HSE06 on the channel's crystal (8 atoms): 8 s on 16 vCPUs (Intel Xeon).", "melt, quench and vibrations of the glass with PET-MAD, 6 runs (95 atoms): 1,425 to 1,650 s each on 4 vCPUs (AMD EPYC).", "r²SCAN relaxation of the glass in the DFT code, 6 runs (95 atoms): 229 to 767 s each on 16 vCPUs (AMD EPYC, Intel Xeon).", "levels of the glass in the DFT code, once with HSE06 and twice with dielectric-dependent PBE0, 6 runs (95 atoms): 422 to 898 s each on 16 vCPUs (AMD EPYC).", "melt and quench of the insulator on the channel with PET-MAD, 10 runs (270 atoms): 1,257 to 2,794 s each on 16 vCPUs (AMD EPYC).", "r²SCAN relaxation of the stack in the DFT code, 10 runs (366 atoms): 261 to 1,275 s each on 16 vCPUs (AMD EPYC, Intel Xeon)."]}